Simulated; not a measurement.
{"formula": "KNbO3", "space_group": "Pm-3m", "property": "effective masses", "method": {"name": "r²SCAN without spin–orbit coupling or phonons, as the bare bands' conductivity masses, averaged over each edge's carriers at 300 K", "program": "The DFT code and BoltzTraP2 26.3.1", "known_error": "In our tests against HSE06 with spin–orbit coupling, r²SCAN's mean masses were 8% off for the electrons of 12 semiconductors and 13% off for the holes of nine, which were mostly too light."}, "notes": ["The distance to the next band is the least at one k-point, among the states within 0.1 eV of the edge.", "The remaining notes are on the crystal's structure and ground state.", "A measured crystal that otherwise matches it is reported with a distortion to a lower symmetry, which the calculated one lacks.", "The gap in r²SCAN is typically 20 to 30% too narrow, by our tests."], "structure": {"cell": {"a": 3.996}, "sites": [["K", "1a", 0, 0, 0], ["Nb", "1b", 0.5, 0.5, 0.5], ["O", "3c", 0, 0.5, 0.5]], "relaxed_in": "r²SCAN", "starting_structure": "a calculated one from the Materials Project"}, "values": {"electron_mass_mₑ": 0.46, "electron_density_of_states_mass_mₑ": 2.0, "effective_density_of_conduction_states_at_300_K_per_cm3": 7e+19, "conduction_bottom_at": "Γ", "distance_to_the_next_conduction_band_eV": 0.0, "hole_mass_mₑ": 2.0, "hole_density_of_states_mass_mₑ": 7.6, "effective_density_of_valence_states_at_300_K_per_cm3": 5.2e+20, "valence_top_at": "R", "distance_to_the_next_valence_band_eV": 0.0}, "ground_state": {"method": "r²SCAN", "program": "dft", "energy_above_hull_meV_per_atom": 9, "magnetic_order": "none"}, "notes_on_the_results": {"notes": ["Three bands meet at the conduction bottom, to within 5 meV.", "Three bands meet at the valence top, to within 5 meV.", "The remaining notes are on the crystal's structure and ground state.", "The crystal lies 9 meV per atom above another structure of this formula, a measured one (COD 2310011) in space group Amm2."]}, "run_times": {"this_property": ["r²SCAN single point with band energies, 6 runs (5 atoms, 128 k-points): from 5 s (bands at 44 k-points) to 11 s (bands at 320 k-points) on 4 vCPUs (AMD EPYC), summing to 49 s.", "BoltzTraP2, band interpolation and Boltzmann transport (5 atoms, 6 bands, 666 irreducible k-points): 43 s on 4 vCPUs (AMD EPYC).", "Together these used 6.1 vCPU-minutes."]}}